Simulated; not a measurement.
{"formula": "MnInAlSe4", "space_group": "I-4", "property": "lattice thermal conductivity", "of": {"temperature_K": 300}, "method": {"name": "the phonons' Boltzmann equation with three-phonon, four-phonon and isotope scattering but none by spins, and wave-like tunnelling between branches, on forces from r²SCAN+rVV10", "program": "The DFT code, phono3py 4.13 and FourPhonon 1.3, with our own scripts for the force constants", "known_error": "In our test of r²SCAN near 300 K on 44 crystals that are bonded in three dimensions, it lay typically 13% above single crystals' measured values and 50% above polycrystals', and one in ten was off by a factor of 2. None of those was a metal or a magnet, or held hydrogen."}, "notes": ["In and Al are ordered here on sites with like surroundings, over which a real sample may mix them at random. The conductivity is the ordered model's. Scattering by disorder is left out, so the disordered alloy's may be several times lower, above all where it mixes unlike masses.", "The conductivity is a mean over directions, for the perfect lattice as it is at 0 K, whether or not that survives to this temperature.", "The force constants were fitted to the forces in 100 randomly displaced supercells, with Born charges found by perturbation theory with PBEsol+U, on the crystal as relaxed in that, with a U of 3.9 eV on Mn.", "The strongest bonds set the cubic forces' share, which says little of a loosely held atom.", "The carriers' medians are weighted by the heat that each mode carries, and that of the free path needn't be the product of the other two. These medians follow whichever modes still carry the heat, so more scattering can raise them.", "Branches are counted from the lowest at each wavevector.", "The phonons' mesh has 1,694 wavevectors, and a listed mode's share of the heat is that of all its equivalent wavevectors together. The modes nearest Γ also stand for the longer waves that the mesh misses, so their shares, and those of the lowest frequencies, depend on the mesh.", "Tunnelling between branches is in the conductivity, and is left out of the shares of the heat and of the medians.", "The grains' walls are taken to scatter every phonon. The values by axis within one grain include tunnelling.", "The heat capacity and the diffusivity too are the vibrations' alone.", "Wavevectors q are in the reciprocal axes of the conventional cell.", "The remaining notes are on the crystal's structure and ground state.", "Without a U, the gap in r²SCAN+rVV10 of a compound with moments on an open d shell can be several times too narrow.", "r²SCAN+rVV10 can choose the wrong magnetic order, or give one to a crystal that really has none."], "structure": {"cell": {"a": 5.818, "c": 10.932}, "sites": [["Mn", "2a", 0, 0, 0], ["In", "2b", 0, 0, 0.5], ["Al", "2c", 0, 0.5, 0.25], ["Se", "8g", 0.2473, 0.2433, 0.1401]], "relaxed_in": "r²SCAN+rVV10", "starting_structure": "a calculated one, made by putting other elements into a structure from the Materials Project or the Crystallography Open Database and relaxing it with the learned potential PET-OMat"}, "values": {"conductivity_W_per_m_K": 5.1, "conductivity_by_axis_W_per_m_K": {"a": 4.4, "b": 4.4, "c": 6.5}, "isotopically_pure_conductivity_W_per_m_K": 5.2, "conductivity_in_100_nm_grains_W_per_m_K": 2.7, "conductivity_by_axis_within_one_100_nm_grain_W_per_m_K": {"a": 2.3, "b": 2.3, "c": 3.5}, "frequency_below_which_heat_is_carried_in_100_nm_grains_cm-1": {"50%": 41, "90%": 84}, "percent_of_heat_by_the_lowest_three_branches_in_100_nm_grains": 81, "lattice_thermal_diffusivity_mm2_per_s": 3.5, "isochoric_heat_capacity_MJ_per_m3_K": 1.46, "heat_carriers": {"median_free_path_nm": 86, "median_speed_km_per_s": 2.0, "median_lifetime_ps": 38, "percent_of_heat_capacity_that_carries_half_the_heat": 1.1}, "frequency_below_which_heat_is_carried_cm-1": {"50%": 34, "90%": 62}, "percent_of_heat_by_frequency_cm-1": {"0 to 10": 5, "10 to 20": 19, "20 to 30": 19, "30 to 40": 23, "40 to 50": 18, "50 to 60": 6, "60 to 70": 2, "70 to 80": 2, "80 to 90": 3, "over 90": 4}, "percent_of_heat_by_branch": {"1": 36, "2": 30, "3": 23, "4": 1, "5": 1, "6": 1, "7 to 21": 7}, "modes_that_carry_the_most_heat": [{"branch": 1, "at": "q = (1/11, 0, 0)", "equivalent_wavevectors": 4, "frequency_cm-1": 10, "speed_km_per_s": 2.0, "lifetime_ps": 360, "percent_of_heat": 2.9}, {"branch": 3, "at": "q = (1/11, 0, 1/7)", "equivalent_wavevectors": 8, "frequency_cm-1": 26, "speed_km_per_s": 3.6, "lifetime_ps": 64, "percent_of_heat": 2.8}, {"branch": 2, "at": "q = (1/11, 0, 1/7)", "equivalent_wavevectors": 8, "frequency_cm-1": 16, "speed_km_per_s": 2.4, "lifetime_ps": 120, "percent_of_heat": 2.4}, {"branch": 3, "at": "q = (1/11, 0, 0)", "equivalent_wavevectors": 4, "frequency_cm-1": 17, "speed_km_per_s": 3.2, "lifetime_ps": 110, "percent_of_heat": 2.4}, {"branch": 2, "at": "q = (1/11, 0, 0)", "equivalent_wavevectors": 4, "frequency_cm-1": 12, "speed_km_per_s": 2.3, "lifetime_ps": 210, "percent_of_heat": 2.3}, {"branch": 1, "at": "q = (1/11, 1/11, 1/7)", "equivalent_wavevectors": 8, "frequency_cm-1": 14, "speed_km_per_s": 2.1, "lifetime_ps": 150, "percent_of_heat": 2.0}, {"branch": 3, "at": "q = (1/11, 1/11, 1/7)", "equivalent_wavevectors": 8, "frequency_cm-1": 34, "speed_km_per_s": 3.6, "lifetime_ps": 43, "percent_of_heat": 1.7}, {"branch": 1, "at": "q = (1/11, 0, 1/7)", "equivalent_wavevectors": 8, "frequency_cm-1": 10, "speed_km_per_s": 1.5, "lifetime_ps": 210, "percent_of_heat": 1.6}], "heat_capacity_weighted_anharmonic_linewidth_percent_of_frequency": 1.1, "cubic_forces_at_classical_thermal_displacements_percent_of_harmonic": 20, "four_phonon_percent_of_heat_carrying_phonons_scattering": 11, "tunnelling_percent_of_conductivity": 1}, "ground_state": {"method": "r²SCAN+rVV10", "program": "dft", "energy_above_hull_meV_per_atom": 0, "magnetic_order": "antiferromagnetic"}, "notes_on_the_results": {"notes": ["The forces are those of the antiferromagnetic state that was calculated, at 0 K. Its spins then have less symmetry than the crystal, so the fit averages the force constants over their domains, and misses the harmonic forces by 0.8%. Heat that the spins carry is left out, and so is their scattering of phonons. That scattering would lower the lattice's part, above all where the spins are disordered. In our test at 300 K, MnF₂, MnO and MnTe, and NiO and Fe₂O₃ with a U, came out at 0.7 to 1.4 times their measured conductivities, but Cr₂O₃ at 3.4 times.", "The conductivity would be 13% higher without four-phonon scattering, and 1% lower in the relaxation-time approximation.", "Our own correction for the longest sound waves, which phono3py's mesh samples poorly, gives 10% of the conductivity.", "By the fitted force constants, the lowest optical mode at Γ is 69 cm⁻¹, with 70% of its kinetic energy on Se, 18% on In and 10% on Mn; and the lowest mode of the waves that double the cell, at q = (1/2, 1/2, 0), is 39 cm⁻¹, with 56% of its kinetic energy on Se, 28% on In and 12% on Mn. Under 40 cm⁻¹ the fit can be off by tens of cm⁻¹, and can hide a weak instability. A mode can be low because its atoms are heavy, so these shares needn't show which atom is held most loosely.", "A separate calculation of its harmonic spectrum, by frozen waves, found no imaginary mode at its own wavevectors."]}, "run_times": {"this_property": ["Drawing of randomly displaced supercells: 1 s on 4 vCPUs (AMD EPYC).", "r²SCAN+rVV10 single point, 104 runs (spin-polarised): from 19 s (42 atoms, 6 k-points) to 1.7 min (70 atoms, 12 k-points) on 16 vCPUs (AMD EPYC), summing to 74 min.", "PBEsol+U single point (14 atoms, 32 k-points, spin-polarised): 31 s on 4 vCPUs (AMD EPYC).", "PBEsol+U single point (14 atoms, 126 k-points, spin-polarised): 23 s on 16 vCPUs (AMD EPYC).", "PBEsol+U relaxation (14 atoms, 32 k-points, spin-polarised, 5 steps): 15 s on 16 vCPUs (AMD EPYC).", "PBEsol+U single point with band energies, 2 runs (14 atoms, 126 k-points, spin-polarised): 33 s (bands at 7 k-points) and 64 s (bands at 116 k-points) on 16 vCPUs (AMD EPYC).", "PBEsol+U DFPT permittivity and Born charges with their ground state (14 atoms, 60 k-points, further k-points of its own for the field's response, spin-polarised): 4.4 min on 16 vCPUs (AMD EPYC).", "phono3py and FourPhonon, phonon Boltzmann transport with three-phonon scattering and randomly sampled four-phonon processes, after a fit of force constants to given forces (7 atoms, 1,694 three-phonon q-points): 4.9 min on 16 vCPUs (AMD EPYC).", "Together these used 23 vCPU-hours."]}}